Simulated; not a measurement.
{"formula": "Li3N", "space_group": "P6/mmm", "property": "relaxed structure and ground state", "method": {"name": "PBE", "program": "VASP 6.6.1", "in_general": "The crystal is relaxed with density functional theory in VASP, a plane-wave PAW code, using PBE, a GGA functional, with spin. DFT starts from a learned potential's guess (PET-MAD or PET-OMat) where that lies near the starting structure, and from the starting structure too where the guess goes far. A few collinear magnetic orders are tried wherever a moment survives, and the relaxation keeps the starting symmetry unless such an order lowers it. All this is at 0 K, for perfectly ordered crystals, without zero-point energy, spin–orbit coupling, a Hubbard U or long-range dispersion forces. VASP gives the energies, forces and stresses, and our own optimiser moves the atoms and the cell, with the stress corrected for the finite cutoff."}, "structure": {"cell": {"a": 3.635, "c": 3.87}, "sites": [["Li", "1a", 0, 0, 0], ["Li", "2d", "1/3", "2/3", 0.5], ["N", "1b", 0, 0, 0.5]], "relaxed_in": "PBE", "starting_structure": "a measured one from the Crystallography Open Database", "before_relaxation": {"space_group": "P6/mmm", "cell": {"a": 3.677, "c": 3.88}, "sites": [["Li", "1a", 0, 0, 0], ["Li", "2d", "1/3", "2/3", 0.5], ["N", "1b", 0, 0, 0.5]]}}, "values": {"volume_Å3_per_atom": 11.07, "density_g_per_cm3": 1.31, "formation_energy_eV_per_atom": -0.38, "band_gap_eV": 1.05, "least_direct_gap_eV": 1.26, "magnetic_order": "none"}, "measured": ["Measured at an unlisted temperature: a = 3.677 Å and c = 3.880 Å (Cabana et al., Inorganic Chemistry, 2004; COD 4311893). The relaxed volume is 2.5% smaller."], "notes_on_the_results": {"notes": ["Relaxed Li₃N: space group P6/mmm, 4 atoms in the primitive cell, 11.07 Å³ per atom, 1.31 g/cm³", "Neighbours: Li1 has 2 N at 1.93 Å (180° apart). Li2 has 3 Li at 2.10 Å and 3 N at 2.10 Å. N has 8 Li (2 at 1.93 and 6 at 2.10 Å) [NLi₈ hexagonal bipyramid].", "Formation energy: −0.380 eV per atom, from bcc Li (space group Im-3m) and N₂ molecules.", "Magnetism: no moments survive from a start with parallel spins.", "Band gap (PBE): 1.05 eV, indirect, from A to Γ. The least direct gap is 1.26 eV, at Γ."]}, "run_times": {"this_calculation": ["VASP, PBE single point, 2 runs (4 atoms): 6 s (5×5×5 k-mesh, spin-polarised, light settings) and 6 s (8×8×8 k-mesh) on 16 vCPUs (AMD EPYC).", "The learned potential PET-OMat, finite-difference Hessian to precondition DFT's relaxation (4 atoms): 6 s on 4 vCPUs (AMD EPYC).", "VASP, PBE relaxation (4 atoms, 5×5×5 k-mesh, 2 steps): 6 s on 16 vCPUs (AMD EPYC).", "VASP, PBE single point with band energies (4 atoms, 294 k-points, bands at 140 k-points): 13 s on 16 vCPUs (AMD EPYC).", "Together these used 8.7 vCPU-minutes."]}}